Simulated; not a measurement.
{"formula": "CuAuSe4", "space_group": "P2_1/m", "property": "point defect", "of": {"defect": "Cl on Se's site", "site": ["Se", "2e", 0.6541, 0.25, 0.0675]}, "method": {"name": "HSE06 supercell at one k-point, with the atoms held where r²SCAN left them after a search in PBEsol, and corrected for its size", "program": "VASP 6.6.1, with our DFT code for the band gap and the permittivities, and pydefect 0.10.1 for the correction"}, "notes": ["Only the nearest neighbours are listed, so longer bonds may be left out.", "A shallow level's depth isn't the hybrid's own, since the model takes its mass and permittivity from the study in r²SCAN.", "The remaining notes are on the crystal's structure and ground state.", "r²SCAN puts Cu's and Ag's filled d levels too high, so such a compound's gap is typically 0.6 to 1.1 eV too narrow, and can close."], "caution": "Some of these results are doubtful; see the notes after them.", "structure": {"cell": {"a": 4.488, "b": 7.453, "c": 8.124, "beta": 93.62}, "sites": [["Cu", "2e", 0.4605, 0.25, 0.3385], ["Au", "2a", 0, 0, 0], ["Se", "2e", 0.5676, 0.25, 0.632], ["Se", "2e", 0.6541, 0.25, 0.0675], ["Se", "4f", 0.1038, 0.4995, 0.3054]], "relaxed_in": "r²SCAN", "starting_structure": "a measured one from the Crystallography Open Database"}, "values": {"host_band_gap_eV": 0.48, "stable_charges": [1, 0], "further_charges_may_be_stable": true, "transition_levels": [{"charges": "+1/0", "above_valence_band_eV": 0.47, "below_conduction_band_eV": 0.02, "kind": "shallow donor"}]}, "ground_state": {"method": "r²SCAN", "program": "our DFT code", "energy_above_hull_meV_per_atom": 0, "magnetic_order": "none"}, "notes_on_the_results": {"notes": ["Charges from +1 to −3 were calculated, in a supercell of 48 atoms whose images lie 11.0 Å apart. There, at one mean-value k-point, away from Γ, VASP relaxed 21 defect structures with PBEsol, and then, with r²SCAN, the best at each charge that the defect held. A relaxation stops, often at its first step in the second functional, once it is predicted to gain under 4 meV more in the first or 8 meV in the second, and that gain is counted. One that runs out of steps may have up to 50 meV left. The size correction (after Kumagai and Oba) uses a static permittivity of 12 to 22 by axis. Of three sites it is on the one that is lowest at a charge of +1, by 0.12 and 0.14 eV in PBEsol. Its other charges were started only there, and on another site its levels may differ.", "VASP then ran HSE06 on two of the defect's structures and on the perfect cell, with the atoms held. Those are the states that were stable in r²SCAN or might become so, and the hybrid hasn't tested any other charge. The valence-band top is the perfect cell's highest level, moved by r²SCAN's step from its k-point to the true top, and the gap of 0.5 eV is HSE06's by our DFT code. These values leave out spin–orbit coupling, which widens the ground state's gap by 0.02 eV.", "As the Fermi level rises through the gap, the defect's charge goes from +1 to 0. (+1/0) is shallow: no deeper state of its electron was found, and a hydrogen-like model with a calculated band mass of 0.36 free-electron masses binds it by roughly 0.017 eV. No negative state was found to be stable in the gap.", "Counting from the valence-band top, the study from r²SCAN's energies, in the same gap, has (+1/0) shallow, about 0.017 eV from the conduction-band bottom by a hydrogen-like model.", "At a charge of +1, it has 2 Au at 2.50 Å and 1 Cu at 2.62 Å, where Se had 1 Cu at 2.42 Å and 2 Au at 2.51 Å.", "At a charge of −1 the extra electrons spread widely from each of the search's usual starting structures that settled in PBEsol, whose conduction band lies too low. So four distorted starting structures were relaxed again at a k-point where that band lies 0.17 eV higher. None gave a settled structure with those electrons localised in the gap. A DX centre isn't ruled out."], "on_the_method": {"known_error": "Twenty donors' levels were 0.13 eV from measured ones on average, but the eight deeper than 0.1 eV were 0.3 off and the worst 1.2."}}, "run_times": {"this_property": ["Our DFT code, r²SCAN single point (12 atoms, 45 k-points): 13 s on 4 vCPUs (Intel Xeon).", "Our DFT code, HSE06 single point with band energies (12 atoms, 54 k-points, bands at 8 k-points): 5.4 min on 16 vCPUs (Intel Xeon).", "Our DFT code, HSE06 single point (12 atoms, 54 k-points): 2.1 min on 16 vCPUs (Intel Xeon).", "Our DFT code, r²SCAN single point with band energies (12 atoms, 72 k-points, bands at 4 k-points): 19 s on 4 vCPUs (Intel Xeon).", "Our DFT code, r²SCAN DFPT Γ-point phonons, permittivity and Born charges with their ground state (12 atoms, 160 k-points, further k-points of its own for the field's response): 6.1 min on 16 vCPUs (AMD EPYC).", "pydefect, finite-size charge corrections, 23 runs: 2 to 4 s each on 4 vCPUs, summing to 61 s.", "Its runs, timed or not, include those on the perfect crystal, and the semilocal search for the defect's structures."]}}